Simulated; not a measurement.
{"formula": "Si", "space_group": "Fd-3m", "property": "sound speeds, the Debye temperature, and rough estimates of the thermal conductivity", "method": {"name": "Christoffel's equation for sound, starting from the crystal as relaxed in r²SCAN", "program": "VASP 6.6.1", "run_in": "r²SCAN", "by_quantity": ["Debye temperature, longitudinal speed of sound, transverse speed of sound: r²SCAN, from the elastic constants"], "in_general": "The elastic constants, from strained cells in the ground state's own method, give the speeds and the Debye temperature. Cahill's model gives the conductivity of a glass, and Slack's formula a rough one for the crystal, with no scattering calculated and the anharmonicity guessed from Poisson's ratio. In our test on 51 measured crystals, with r²SCAN's elastic constants, Slack's was typically off by a factor of 2.6, either way. The ground state's own program gives the stresses. Our own scripts fit the elastic constants to them, and apply the published formulas."}, "values": {"longitudinal_sound_speed_of_a_polycrystal_in_km/s": 9.05, "shear_sound_speed_of_a_polycrystal_in_km/s": 5.47, "Debye_mean_of_the_sound_speeds_in_km/s": 6.02, "highest_sound_speed_in_any_direction_in_km/s": 9.45, "lowest_sound_speed_in_any_direction_in_km/s": 4.81, "acoustic_impedance_of_a_polycrystal_in_MRayl": 21.0, "Debye_temperature_from_the_elastic_constants_in_K": 659, "least_lattice_thermal_conductivity_at_300_K_by_Cahill's_model_in_W/(m_K)": 1.16, "lattice_thermal_conductivity_at_300_K_by_Slack's_formula_in_W/(m_K)": 84.2}, "structure": {"origin_choice": 2, "cell": {"a": 5.441}, "sites": [["Si", "8a", 0.125, 0.125, 0.125]], "relaxed_in": "r²SCAN", "starting_structure": "a measured one from the Crystallography Open Database"}, "notes_on_the_results": {"notes": ["Sound, from the elastic constants by VASP's r²SCAN: in a polycrystal 9.05 km/s lengthwise and 5.47 in shear, from a bulk modulus of 97.3 GPa, a shear modulus of 69.2 GPa and a density of 2.32 g/cm³. Its acoustic impedance is 21.0 MRayl.", "The three waves' speeds in km/s are 8.53, 5.96 and 5.96 along a. Over all directions they range from 4.81 to 9.45.", "Debye temperature: 659 K, from a mean speed of 6.02 km/s, which is over the single crystal's directions and weights the slowest waves most.", "Cahill's model gives 1.16 W/(m K) at 300 K for the conductivity that its lattice would have as a glass, which is roughly the least that it could have.", "Slack's formula gives 84 W/(m K) at 300 K, for 2 atoms in the primitive cell and a Grüneisen parameter of 1.33, which is only guessed from Poisson's ratio, 0.21. No scattering of phonons was calculated."]}, "run_times": {"this_calculation": ["The learned potential PET-OMat, finite-difference Hessian to precondition DFT's relaxation, 2 runs (2 atoms): 11 to 12 s each on 4 vCPUs (AMD EPYC).", "VASP, r²SCAN relaxation in a fixed cell for the elastic constants, 2 runs (2 atoms, 11×11×11 k-mesh): 38 s (2 steps) and 57 s (3 steps) on 4 vCPUs (AMD EPYC).", "Together these used 7.9 vCPU-minutes."]}}